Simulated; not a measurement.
{"formula": "PdZnAl3", "space_group": "Cmce", "property": "Bader charges", "method": {"name": "r²SCAN, with Bader's analysis of the density", "program": "our DFT code", "known_error": "In our tests on over 100 crystals, our DFT code's and VASP's mean charges of an element differed by 0.01 e in the median, and by about 0.3 e at most, in perchlorates, where our DFT code's match a calculation with all the electrons."}, "notes": ["Sites are numbered by element in the order of the structure's list, and are given only where an element's atoms differ by 0.05 e or more.", "A Bader charge is not an oxidation state: in a salt it's usually smaller, and in an alloy it also counts how the atoms share the space.", "Our own script averages the atoms' charges, and gives any maximum of the density on a bond between two like atoms of a non-metal or metalloid to those atoms.", "Electrons between the atoms, as in an electride, count as an atom's unless the density has a maximum there."], "values": {"mean_charges_e": {"Pd": -3.33, "Zn": -0.19, "Al": 1.17}, "charges_of_unlike_sites_e": {"Al1": 1.16, "Al2": 1.53, "Al3": 0.83}, "mean_basin_volumes_Å3": {"Pd": 30.0, "Zn": 16.7, "Al": 11.0}}, "structure": {"cell": {"a": 9.229, "b": 14.65, "c": 4.709}, "sites": [["Pd", "8e", 0.25, 0.1333, 0.25], ["Zn", "8f", 0, 0.0916, 0.551], ["Al", "8d", 0.1438, 0, 0], ["Al", "8e", 0.25, 0.3111, 0.25], ["Al", "8f", 0, 0.1939, 0.0778]], "relaxed_in": "r²SCAN", "starting_structure": "a calculated one from the Alexandria database"}, "ground_state": {"method": "r²SCAN", "program": "our DFT code", "energy_above_hull_meV_per_atom": 110, "magnetic_order": "none"}, "run_times": {"this_property": ["Our DFT code, r²SCAN single point with Bader charges (20 atoms, 288 k-points): 20 s on 16 vCPUs (AMD EPYC)."]}}